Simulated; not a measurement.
{"material": "amorphous Al₆₆B₂₃Si₁₁ oxide", "family": "silicate glasses and oxynitrides", "design": {"base": "Al", "second": "Si", "second_percent": 11, "third": "B", "third_percent": 23, "fourth": null, "fourth_percent": 0, "nitrogen": 0}, "nominal_atomic_percent": {"Al": 25.83, "B": 9.0, "O": 60.86, "Si": 4.31}, "method": "One cell of this glass, which learned potentials quenched from the melt and DFT then relaxed. One cell's values scatter about the glass's. Springs kept the hot anions from pairing. So fast a quench leaves more disorder than a real glass has, and the composition may really crystallise or unmix. VASP then calculated the cells in r²SCAN+rVV10 at one k-point, without spin. A cell counts as relaxed if no force is over 0.15 eV/Å. A learned potential proposes how the ions follow a strain or a field, and directions in which it slides are pinned. That can leave one cell's modulus a fifth too high. The moduli are Voigt's averages, an upper bound. Neighbours are counted within 1.32 times the cation's usual distance to its three nearest anions, and their means are over the cations. The mean bond length averages each kind of bond's median. The formation energy is from the elements' crystals and molecules, whose runs had their own cutoff and k-meshes, with no correction. The electrons' responses are plain r²SCAN's. The spectrum is of independent electrons on a finer mesh, with the empty bands raised by HSE06's shift. Tauc's line is fitted where α is 30,000 to 200,000 per cm, and no gap is given where it ends well below the cells' lowest transitions. The index is at 633 nm, from ε∞ in a finite field, with that spectrum's dispersion.", "check_against_measurements": {"summary": "Against measurements on dense films and bulk glasses of oxides and oxynitrides, this method's mean error, and its root-mean-square error in a change, were: density 1% low and 5% (45 cases); Young's modulus 18% low and 21% (29 cases); index 1% high and 3% (34 cases); dielectric constant κ 3% low and 37% (76 cases); Tauc gap 13% low and 23% (31 cases, and 1 with no value). Over amorphous materials of all sorts, they were 1% high and 2% for 50 bond lengths, and 1% high and 13% for 53 coordination numbers. No formation energy or thermal conductivity was compared.", "properties": {"density": {"bar": "met", "least_change_taken_as_resolved": "12%"}, "Young's modulus": {"bar": "missed, with an error in a change of 21% (23% among films), against a bar of 11% and 64% for predicting no change", "least_change_taken_as_resolved": "26%"}, "refractive index": {"bar": "missed, with an error in a change of 4.1% among films, against a bar of 3.5% and 19% for predicting no change", "least_change_taken_as_resolved": "7%"}, "dielectric constant κ": {"bar": "missed, with an error in a change of 37% (45% among films), against a bar of 15% and 90% for predicting no change", "least_change_taken_as_resolved": "57%"}, "Tauc gap": {"bar": "missed, with an error in a change of 23%, against a bar of 9% and 39% for predicting no change", "least_change_taken_as_resolved": "26%"}, "mean bond length": {"bar": "missed, with an error in a change of 2.7% among films, against a bar of 2% and 22% for predicting no change", "least_change_taken_as_resolved": "4%"}, "mean coordination number": {"bar": "missed, with an error in a change of 13% (15% among films), against a bar of 10% and 69% for predicting no change", "least_change_taken_as_resolved": "17%"}}}, "atoms_in_the_cell": {"Al": 25, "B": 9, "O": 59, "Si": 4}, "density_g_per_cm3": 2.891, "youngs_modulus_gpa": 134.753, "mean_coordination": 4.263, "mean_bond_length_angstrom": 1.721, "formation_energy_ev_per_atom": -3.006, "static_dielectric_constant": 6.933, "refractive_index": 1.629, "tauc_gap_ev": 6.103, "bulk_modulus_gpa": 92.546, "shear_modulus_gpa": 53.587, "electronic_dielectric_constant": 2.62, "hse06_gap_between_levels_at_gamma_ev": 5.322, "failures": [], "structure_from_the_learned_potential": {"cubic_cell_side_angstrom": 10.163, "positions_angstrom": {"Al": [[7.427, 5.137, 9.75], [9.219, 4.578, 6.222], [5.366, 3.636, 1.823], [8.215, 4.309, 1.945], [0.996, 3.56, 7.718], [2.936, 5.588, 2.669], [1.18, 7.342, 2.817], [1.061, 0.285, 3.791], [8.5, 7.278, 6.128], [3.036, 10.065, 9.411], [4.226, 7.978, 1.28], [7.178, 2.664, 4.489], [1.542, 6.335, 5.754], [6.733, 4.81, 7.15], [2.527, 7.504, 8.66], [0.411, 5.619, 0.141], [2.849, 4.557, 0.019], [9.639, 8.279, 8.579], [5.998, 0.621, 0.265], [6.545, 8.953, 7.932], [5.151, 0.175, 5.226], [1.165, 0.348, 7.282], [8.688, 1.283, 2.196], [8.856, 0.441, 9.593], [5.356, 7.097, 4.288]], "B": [[8.698, 0.065, 4.697], [0.24, 8.741, 5.302], [4.163, 7.804, 6.656], [4.349, 2.192, 9.815], [6.953, 1.175, 6.407], [1.134, 0.702, 1.061], [7.992, 6.092, 4.177], [8.208, 2.669, 8.274], [4.914, 6.213, 9.414]], "O": [[7.214, 0.582, 1.616], [0.333, 7.651, 6.249], [6.319, 10.017, 6.554], [8.265, 5.789, 7.143], [1.696, 6.029, 3.997], [3.152, 8.469, 10.065], [9.389, 0.374, 3.533], [8.065, 1.108, 5.255], [5.182, 9.541, 1.222], [5.939, 5.666, 8.674], [2.874, 7.354, 2.262], [4.564, 8.223, 5.405], [6.111, 10.035, 3.802], [0.76, 7.066, 9.033], [10.033, 7.073, 1.649], [5.944, 1.876, 5.571], [1.69, 0.151, 2.158], [3.506, 0.732, 5.351], [7.369, 3.835, 8.482], [7.726, 3.909, 5.564], [3.637, 3.189, 9.378], [0.869, 8.574, 4.003], [8.016, 6.79, 10.112], [7.753, 8.397, 2.206], [5.219, 6.849, 0.378], [1.713, 5.292, 1.289], [9.247, 8.923, 0.06], [9.137, 4.666, 0.514], [5.172, 2.184, 0.795], [9.185, 6.032, 4.853], [2.942, 7.078, 6.805], [3.52, 5.967, 9.171], [7.032, 9.94, 9.297], [3.861, 4.435, 1.637], [8.881, 8.934, 5.177], [1.827, 2.067, 6.944], [8.557, 2.126, 9.515], [8.22, 2.818, 2.929], [3.375, 3.452, 5.151], [5.349, 4.863, 6.112], [4.933, 8.076, 7.753], [8.115, 8.19, 7.62], [9.464, 3.191, 7.457], [9.926, 10.06, 8.217], [4.328, 5.634, 3.967], [1.479, 1.939, 4.239], [6.713, 4.315, 1.017], [5.654, 3.464, 3.623], [0.882, 4.836, 6.43], [4.491, 0.917, 9.235], [2.352, 9.394, 7.936], [1.317, 4.387, 9.204], [7.481, 1.703, 7.515], [5.393, 7.858, 2.767], [7.041, 6.881, 4.89], [1.837, 0.941, 10.084], [0.774, 10.031, 5.651], [7.74, 5.58, 3.001], [9.934, 1.018, 1.02]], "Si": [[8.655, 7.759, 1.048], [2.585, 2.051, 5.376], [4.724, 4.247, 4.799], [6.345, 9.254, 2.418]]}}, "structure_relaxed_by_dft": {"cubic_cell_side_angstrom": 10.164, "positions_angstrom": {"Al": [[7.432, 5.138, 9.748], [9.225, 4.58, 6.223], [5.369, 3.634, 1.82], [8.214, 4.305, 1.941], [0.996, 3.56, 7.719], [2.938, 5.584, 2.668], [1.186, 7.335, 2.821], [1.063, 0.29, 3.801], [8.502, 7.286, 6.125], [3.048, 10.059, 9.397], [4.224, 7.985, 1.283], [7.179, 2.665, 4.491], [1.545, 6.335, 5.758], [6.735, 4.822, 7.155], [2.521, 7.501, 8.667], [0.413, 5.613, 0.141], [2.852, 4.561, 0.016], [9.629, 8.268, 8.589], [6.008, 0.62, 0.267], [6.542, 8.956, 7.935], [5.143, 0.179, 5.223], [1.164, 0.343, 7.288], [8.695, 1.277, 2.195], [8.863, 0.438, 9.597], [5.351, 7.102, 4.29]], "B": [[8.688, 0.06, 4.693], [0.245, 8.74, 5.302], [4.16, 7.804, 6.661], [4.357, 2.194, 9.805], [6.939, 1.178, 6.413], [1.148, 0.708, 1.059], [7.989, 6.09, 4.176], [8.206, 2.671, 8.281], [4.923, 6.228, 9.412]], "O": [[7.221, 0.566, 1.621], [0.332, 7.648, 6.256], [6.299, 10.017, 6.56], [8.274, 5.795, 7.147], [1.701, 6.024, 4.002], [3.151, 8.468, 10.065], [9.393, 0.374, 3.534], [8.053, 1.105, 5.25], [5.179, 9.548, 1.222], [5.946, 5.675, 8.672], [2.88, 7.354, 2.266], [4.556, 8.227, 5.405], [6.108, 10.041, 3.805], [0.753, 7.063, 9.04], [10.037, 7.072, 1.657], [5.934, 1.883, 5.574], [1.704, 0.183, 2.172], [3.494, 0.728, 5.337], [7.364, 3.837, 8.483], [7.735, 3.917, 5.555], [3.643, 3.196, 9.374], [0.877, 8.576, 4.001], [8.025, 6.79, 10.108], [7.752, 8.386, 2.218], [5.224, 6.863, 0.379], [1.716, 5.296, 1.288], [9.245, 8.923, 0.068], [9.138, 4.664, 0.513], [5.192, 2.188, 0.786], [9.183, 6.036, 4.855], [2.937, 7.075, 6.806], [3.524, 5.973, 9.17], [7.041, 9.942, 9.297], [3.872, 4.449, 1.625], [8.877, 8.928, 5.169], [1.826, 2.064, 6.951], [8.55, 2.121, 9.524], [8.209, 2.811, 2.923], [3.374, 3.451, 5.154], [5.355, 4.859, 6.115], [4.938, 8.074, 7.758], [8.109, 8.193, 7.618], [9.464, 3.199, 7.468], [9.931, 10.048, 8.223], [4.332, 5.635, 3.966], [1.454, 1.952, 4.257], [6.71, 4.329, 1.017], [5.652, 3.46, 3.619], [0.884, 4.836, 6.433], [4.5, 0.912, 9.23], [2.358, 9.388, 7.924], [1.319, 4.388, 9.204], [7.486, 1.701, 7.513], [5.391, 7.861, 2.767], [7.034, 6.88, 4.893], [1.85, 0.935, 10.076], [0.767, 10.036, 5.658], [7.748, 5.577, 2.996], [9.942, 1.016, 1.018]], "Si": [[8.66, 7.756, 1.057], [2.577, 2.054, 5.383], [4.725, 4.245, 4.799], [6.345, 9.253, 2.42]]}}, "run_times": ["melt and quench on the learned potential PET-MAD-S 1.6 (with VASP's single points, to correct its pressure), 6 runs (97 to 100 atoms): 3,723 to 9,417 s each on 4 vCPUs (AMD EPYC).", "r²SCAN+rVV10 relaxation in VASP, 6 runs (97 to 100 atoms): 169 to 481 s each on 16 vCPUs (AMD EPYC, Intel Xeon).", "r²SCAN response to a field in VASP, 4 runs (97 to 100 atoms): 438 to 775 s each on 16 vCPUs (AMD EPYC, Intel Xeon).", "r²SCAN+rVV10 force constants in VASP, 4 runs (97 to 100 atoms): 505 to 705 s each on 16 vCPUs (AMD EPYC).", "r²SCAN+rVV10 elastic constants in VASP, 6 runs (97 to 100 atoms): 574 to 903 s each on 16 vCPUs (AMD EPYC, Intel Xeon).", "HSE06 levels in VASP, 4 runs (97 to 100 atoms): 73 to 138 s each on 16 vCPUs (AMD EPYC, Intel Xeon).", "r²SCAN optical spectrum in VASP, 4 runs (97 to 100 atoms): 297 to 436 s each on 16 vCPUs (AMD EPYC, Intel Xeon)."]}